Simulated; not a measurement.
{"material": "amorphous Zn₇₁Sn₂₉ oxide", "nominal_atomic_percent": {"O": 56.33, "Sn": 12.66, "Zn": 31.0}, "how_its_cells_were_made": "The learned potential PET-MAD-S 1.6 cooled 6 melts of about 102 atoms (starting temperature 3100 to 3600 K) at 68 to 79 K/ps, with its pressure corrected to DFT's, to 45% of their starting temperature, and then to 300 K in a few ps. VASP, in r²SCAN+rVV10 without spin, then relaxed each glass's atoms and volume at 0 K. Springs kept the hot anions from pairing. So fast a quench leaves more disorder than a real glass has, and the composition may really crystallise or unmix.", "cell": "Number 6 of 6. One cell's values scatter about the glass's.", "atoms_in_the_cell": {"O": 57, "Sn": 13, "Zn": 31}, "structure": {"method": "A learned potential's quench, last relaxed in r²SCAN+rVV10 by our DFT code.", "cubic_cell_side_angstrom": 10.661, "positions_angstrom": {"O": [[1.21, 5.31, 9.43], [6.33, 0.68, 9.73], [0.08, 6.45, 1.24], [2.27, 2.7, 8.47], [6.41, 3.23, 10.07], [3.97, 8.2, 9.39], [6.88, 9.64, 2.22], [5.33, 0.86, 4.65], [0.54, 0.31, 8.41], [0.94, 5.19, 4.3], [6.72, 8.78, 10.34], [8.1, 4.43, 1.65], [3.75, 0.3, 10.16], [7.94, 7.21, 2.23], [7.79, 9.47, 5.06], [4.39, 8.84, 1.97], [10.01, 7.73, 4.39], [8.73, 4.75, 4.49], [3.37, 0.87, 2.36], [7.93, 1.45, 6.52], [4.22, 4.78, 8.8], [1.35, 7.74, 6.61], [5.64, 6.21, 2.56], [2.13, 4.54, 6.54], [0.77, 3.84, 1.38], [8.69, 1.38, 1.05], [2.76, 5.94, 1.17], [5.74, 6.32, 10.6], [6.3, 3.65, 3.52], [2.25, 9.41, 4.32], [5.93, 9.53, 7.32], [3.07, 10.38, 7.22], [6.91, 6.85, 7.97], [7.49, 3.84, 7.4], [2.96, 2.1, 5.55], [8.8, 1.17, 8.87], [1.21, 8.13, 9.28], [3.15, 3.64, 3.25], [9.93, 9.94, 2.81], [10.05, 5.61, 7.15], [5.12, 1.97, 7.67], [10.66, 0.03, 5.64], [9.0, 8.61, 7.56], [9.34, 9.25, 10.63], [1.0, 1.12, 0.53], [3.47, 3.07, 0.54], [4.83, 4.11, 5.75], [3.52, 6.51, 4.21], [6.78, 6.78, 5.09], [0.89, 2.08, 3.55], [8.41, 1.86, 3.94], [4.12, 6.96, 6.94], [8.71, 6.06, 9.98], [10.52, 2.83, 6.33], [9.84, 3.51, 9.42], [1.52, 8.89, 1.51], [5.87, 1.65, 1.82]], "Sn": [[3.73, 3.45, 7.34], [9.86, 1.08, 7.16], [7.34, 5.57, 3.38], [7.07, 2.15, 8.4], [10.33, 4.9, 0.05], [4.63, 2.73, 4.28], [7.63, 2.55, 2.23], [4.99, 6.62, 8.73], [1.41, 3.37, 5.0], [6.07, 7.85, 1.36], [4.97, 1.88, 0.03], [7.2, 8.26, 6.48], [2.05, 2.3, 1.84]], "Zn": [[0.73, 8.73, 3.39], [2.78, 8.52, 7.78], [3.47, 8.27, 3.54], [1.24, 5.47, 2.46], [1.9, 7.43, 0.27], [10.42, 8.73, 6.02], [8.08, 7.92, 9.28], [10.02, 5.99, 5.23], [5.02, 6.07, 5.47], [2.98, 10.06, 1.07], [10.45, 9.35, 9.02], [2.38, 0.81, 8.8], [2.87, 4.66, 10.26], [0.06, 10.21, 1.09], [9.34, 7.64, 1.0], [10.02, 1.79, 10.31], [5.21, 10.63, 2.74], [8.4, 5.32, 8.07], [3.92, 5.4, 2.59], [10.08, 0.86, 3.84], [8.41, 8.84, 3.37], [8.32, 3.32, 5.68], [0.66, 3.9, 7.99], [7.04, 4.94, 0.04], [0.61, 6.71, 8.13], [5.25, 9.72, 9.24], [2.28, 6.35, 5.69], [7.64, 10.46, 0.46], [4.82, 0.29, 6.62], [7.25, 0.6, 4.92], [2.1, 0.14, 5.58]]}}, "density": {"method": "The volume that VASP's r²SCAN+rVV10 gave after the learned potential's quench.", "known_error": "It was 4% from the measured density (root mean square) in 45 oxide glasses and dense films.", "g_per_cm3": 6.14}, "thermal_conductivity": {"method": "Calculated by the harmonic theory of Allen and Feldman, in r²SCAN+rVV10 without spin, by our plane-wave PAW DFT code. That relaxed the cell's atoms again at its volume, to 0.003 eV/Å, and found its force constants by perturbation theory, at 500 eV and Γ. They were interpolated to 4×4×4 wavevectors, with the long-ranged forces of the Born charges. A mode's diffusivity sums its couplings to the others by the heat flux, and we gave that sum's delta function a Gaussian's standard deviation of 0.94 meV, which is four spacings of the lower half of the modes. The modes have Bose–Einstein statistics, and the structure is frozen at every temperature. Anharmonicity, the long free paths of sound waves, any electrons' heat and a film's interfaces are left out.", "known_error": "It usually reads low, and it failed its check on films. For about 55 bulk oxide glasses at room temperature, it gave a median 0.8 of the measured value, and 0.65 to 1.1 for eight in ten. About a quarter of those were measured as diffusivities, which we multiplied by our own heat capacities. For 19 oxide and nitride films the median was 0.8 too, but that range was 0.5 to 1.6, and it predicted the changes between one laboratory's films no better than assuming none. In–Zn and In–Ga–Zn oxides read 0.45 to 0.75, and no oxide of Hf or Zr could be checked. Other temperatures are nearly unchecked, and the cold values can be much lower still, as Si₃N₄'s was at 100 K.", "at_300_k_w_per_m_k": 0.823, "along_x_y_and_z_at_300_k_w_per_m_k": [0.784, 0.838, 0.848], "by_temperature_w_per_m_k": {"100 K": 0.484, "150 K": 0.623, "200 K": 0.716, "250 K": 0.779, "300 K": 0.823, "400 K": 0.876, "500 K": 0.905, "600 K": 0.922}}, "dielectric_response": {"method": "Perturbation theory in r²SCAN+rVV10 by our DFT code, on a shifted 2×2×2 mesh, with the ions' part from the harmonic modes at Γ. One soft mode can dominate that part in a cell.", "known_error": "These weren't themselves checked against measurements. In 356 oxide cells both constants were a median 2% above those of a method in VASP, whose static constant erred by about 25% against measured oxides. That one was 1.6 to 1.8 times too high for five of nine films with much La or Zr, and only 0.4 to 0.6 of the four highest measured constants, those of Nb₂O₅, SrTa₂O₆, LaLuO₃ and a bismuth borate.", "electronic_dielectric_constant": 4.43, "static_dielectric_constant": 15.2, "mean_born_charges_e": {"O": -2.08, "Sn": 3.93, "Zn": 2.17}}, "run_times": ["r²SCAN+rVV10 relaxation, perturbation theory with a field and Allen–Feldman sums in our DFT code (101 atoms): 732 s on 16 vCPUs (AMD EPYC)."]}